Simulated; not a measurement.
{"formula": "KSc(SO4)2", "space_group": "P-3m1", "property": "elastic stiffness", "method": {"name": "r²SCAN, from the stresses under small strains with the atoms relaxed, at 0 K", "program": "dft", "known_error": "In our tests of r²SCAN on semiconductors and insulators without moments, the bulk modulus was typically 6% from the measured one (167 crystals), and the shear modulus 4%, mostly too high (57)."}, "notes": ["The remaining notes are on the crystal's structure and ground state.", "The gap in r²SCAN is typically 20 to 30% too narrow, by our tests."], "caution": "Some of these results are doubtful; see the notes after them.", "values": {"bulk_modulus_GPa": null, "shear_modulus_GPa": null, "young_modulus_GPa": null, "poisson_ratio": null, "elastically_stable": null, "elastic_constants_GPa": null, "density_g_per_cm3": 2.55}, "measured": ["Measured on KSc(SO4)2 (monoclinic, KFe(SO4)2 type, C2/m): density 2.49 g/cm³ (directly measured density).", "Measured on KSc(SO4)2 (monoclinic, KFe(SO4)2 type, C2/m): density 2.58 g/cm³ (X-ray density)."], "structure": {"cell": {"a": 5.244, "c": 7.539}, "sites": [["K", "1a", 0, 0, 0], ["Sc", "1b", 0, 0, 0.5], ["S", "2d", "1/3", "2/3", 0.2626], ["O", "2d", "1/3", "2/3", 0.0712], ["O", "6i", 0.1805, 0.8195, 0.3323]], "relaxed_in": "r²SCAN", "starting_structure": "a calculated one from the Materials Cloud three-dimensional crystals database, as copied in the data set Massive Atomic Diversity"}, "ground_state": {"method": "r²SCAN", "program": "dft", "energy_above_hull_meV_per_atom": 13, "magnetic_order": "none"}, "notes_on_the_results": {"notes": ["A strain of about 1% moves atoms by up to 0.40 Å, too far for the stresses to be taken as linear in it, so there are no reliable elastic constants. The crystal is very soft along that motion, or unstable. Atoms of the site O2, counting that element's sites in the structure's order, move furthest, one of them roughly along [01−1], under the strain ε₁ = +0.3%, ε₂ = +0.7%, ε₆ = +0.9% (x along a and y in the plane of a and b).", "A linear fit to the stresses all the same gives, in GPa, C₁₁ = 79.2, C₁₂ = 136, C₁₃ = −11.2, C₃₃ = 51.2, C₄₄ = −5.4, C₁₄ = −37.7 (atoms relaxed under strains of about 1%, x along a and y in the plane of a and b). By those the crystal would be mechanically unstable. These numbers may be far off, and don't count as results.", "The remaining notes are on the crystal's structure and ground state.", "The crystal lies 13 meV per atom above another structure of this formula, one from the Materials Project in space group C2/m."]}, "run_times": {"this_property": ["r²SCAN relaxation in a fixed cell for the elastic constants, 4 runs (12 atoms, 144 k-points): from 20 s (9 steps) to 29 s (11 steps) on 16 vCPUs (AMD EPYC), summing to 97 s."]}}